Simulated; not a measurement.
{"formula": "NaCuO", "space_group": "I4/mmm", "property": "Seebeck coefficient against doping and temperature", "of": {"carriers": "holes"}, "method": {"name": "Boltzmann equation at a constant relaxation time, on r²SCAN's bands with spin–orbit coupling", "program": "The DFT code and BoltzTraP2 26.3.1", "known_error": "In our only tests with gaps over 1 eV in r²SCAN, on three oxides and TiCoSb, whose gaps reach 2.2 eV, it fell short of all 14 measured coefficients, typically by a third."}, "notes": ["BoltzTraP2 interpolated the bands from 91 k-points that symmetry leaves distinct, and misses further points near the edges by about 2 meV.", "Each mass is that of one parabolic band with as many holes and the same conductivity or Seebeck coefficient.", "The values without an axis are for grains of all orientations side by side.", "While one sign of carrier conducts, the coefficient depends on how the relaxation time changes with energy, and not on its length. The second set of values has scattering in proportion to the density of states, which in doped crystals missed measurements by more, nearly always falling short, and sometimes had the wrong sign.", "Doping only moves the Fermi level in the static crystal's bands, which is crude at 10²¹ per cm³. Phonon drag and polarons are left out, and whether the crystal can be so doped or so heated isn't calculated.", "The remaining notes are on the crystal's structure and ground state.", "r²SCAN puts Cu's and Ag's filled d levels too high, so such a compound's gap is typically 0.8 to 1.5 eV too narrow, and can close."], "caution": "Some of these results are doubtful; see the notes after them.", "values": {"net_doping_per_cm3": [1e+18, 1e+19, 1e+20, 1e+21], "seebeck_coefficient_microvolt_per_K": {"300 K": [723, 525, 333, 169], "600 K": [833, 635, 437, 245], "900 K": [864, 675, 477, 280]}, "seebeck_coefficient_with_scattering_by_density_of_states_microvolt_per_K": {"300 K": [596, 398, 206, 60], "600 K": [748, 550, 354, 179], "900 K": [764, 641, 445, 260]}, "seebeck_coefficient_by_axis_microvolt_per_K": {"a": {"300 K": [690, 492, 300, 137], "600 K": [813, 615, 418, 230], "900 K": [850, 668, 470, 275]}, "c": {"300 K": [801, 603, 406, 216], "600 K": [859, 660, 462, 263], "900 K": [880, 684, 485, 286]}}, "conductivity_over_relaxation_time_1e18_per_ohm_m_s": {"300 K": [0.0054, 0.054, 0.52, 4.0], "600 K": [0.0033, 0.033, 0.33, 3.1], "900 K": [0.0027, 0.027, 0.27, 2.6]}, "conductivity_over_relaxation_time_by_axis_1e18_per_ohm_m_s": {"a": {"300 K": [0.0057, 0.057, 0.53, 3.6], "600 K": [0.0028, 0.028, 0.28, 2.5], "900 K": [0.0021, 0.021, 0.21, 2.0]}, "c": {"300 K": [0.0048, 0.048, 0.48, 4.9], "600 K": [0.0044, 0.044, 0.44, 4.3], "900 K": [0.0038, 0.038, 0.38, 3.7]}}, "undoped_seebeck_coefficient_microvolt_per_K": {"900 K": -847}, "undoped_seebeck_coefficient_with_scattering_by_density_of_states_microvolt_per_K": {"900 K": -934}, "undoped_seebeck_coefficient_by_axis_microvolt_per_K": {"a": {"900 K": -915}, "c": {"900 K": -489}}, "undoped_conductivity_over_relaxation_time_1e18_per_ohm_m_s": {"900 K": 0.00066}, "undoped_conductivity_over_relaxation_time_by_axis_1e18_per_ohm_m_s": {"a": {"900 K": 0.00083}, "c": {"900 K": 0.00031}}, "undoped_carriers_of_each_sign_per_cm3": {"900 K": 2e+16}, "fermi_level_below_the_valence_band_top_eV": {"300 K": [-0.15, -0.09, -0.03, 0.04], "600 K": [-0.38, -0.26, -0.14, -0.01], "900 K": [-0.62, -0.44, -0.26, -0.08]}, "conductivity_mass_in_electron_masses": {"300 K": [5.2, 5.2, 5.5, 7.0], "600 K": [8.5, 8.5, 8.6, 9.2], "900 K": [10, 10, 11, 11]}, "seebeck_mass_in_electron_masses": {"300 K": [5.9, 5.9, 6.1, 7.3], "600 K": [6.9, 6.9, 7.0, 7.0], "900 K": [6.3, 6.3, 6.3, 6.2]}, "highest_power_factor_over_relaxation_time_1e10_W_per_m_K2_s": {"300 K": 12, "600 K": 18, "900 K": 20}, "doping_at_that_power_factor_per_cm3": {"300 K": 1e+21, "600 K": 1e+21, "900 K": 1e+21}, "seebeck_coefficient_at_that_power_factor_microvolt_per_K": {"300 K": 169, "600 K": 245, "900 K": 280}, "gap_of_these_bands_eV": 1.65}, "structure": {"cell": {"a": 8.748, "c": 4.665}, "sites": [["Na", "8i", 0.3268, 0, 0], ["Cu", "8h", 0.3511, 0.3511, 0], ["O", "8j", 0.2052, 0.5, 0]], "relaxed_in": "r²SCAN", "starting_structure": "a measured one from the Crystallography Open Database"}, "ground_state": {"method": "r²SCAN", "program": "dft", "energy_above_hull_meV_per_atom": 0, "magnetic_order": "none"}, "notes_on_the_results": {"notes": ["The holes are so heavy that they may hop rather than move in bands, which the calculation assumes.", "The bands have a gap of 1.65 eV, against a gap of 1.67 eV without spin–orbit coupling.", "Within 0.3 eV of their top, the valence bands have maxima at Γ (one valley), at the zone-boundary point k = (1, 0, 0) (one valley, 0.02 eV lower), at a point near k = (0.74, 0.26, 0) (one valley, 0.10 eV lower) and at Γ (one valley, 0.15 eV lower). Here k is in the reciprocal axes of the conventional cell. Valleys with a barrier of under 15 meV between them count as one.", "At 900 K and light doping, the undoped crystal's own electrons and holes shrink the second set's values, which then hang on the gap.", "The undoped values hang on the gap, and the coefficient above all on the assumption that electrons and holes have the same relaxation time. At 900 K they hold only for a perfect crystal, since a real one's defects can outnumber so few carriers. At 900 K the coefficient can be tens of μV/K off, since the sums count no state over 18 kT from the Fermi level. At 300 and 600 K the gap is too wide for the sums to give them.", "The highest power factor is sought among the dopings of 10¹⁷ to 10²¹ per cm³ that give the coefficient the carriers' own sign, and leave the Fermi level within 0.5 eV of the gap. At 300, 600 and 900 K it is still rising at one of those limits."]}, "run_times": {"this_property": ["r²SCAN+SOC single point with band energies, 3 runs (12 atoms, 48 k-points): from 4 s (bands at 16 k-points) to 20 s (bands at 71 k-points) on 16 vCPUs, summing to 33 s.", "BoltzTraP2, band interpolation and Boltzmann transport (12 atoms, 10 bands, 91 irreducible k-points): 8 s on 4 vCPUs (AMD EPYC).", "BoltzTraP2, band interpolation and search for valleys (12 atoms, 10 bands, 91 irreducible k-points): 5 s on 4 vCPUs (AMD EPYC).", "Together these used 9.7 vCPU-minutes."]}}